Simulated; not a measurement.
{"formula": "Rh2ZrSn", "space_group": "Pmmn", "property": "Mössbauer parameters", "of": {"nucleus": "119Sn"}, "method": {"name": "r²SCAN", "program": "dft", "known_error": "In our tests its isomer shifts missed 27 measured ones by 0.12 mm/s on average, and its splittings were typically a quarter off, and too large for tin(II)."}, "notes": ["The parameters are for atoms at rest. Velocities are for the γ ray of 23.87 keV. The splitting has the sign of eQVzz, for the excited level's tabulated quadrupole moment Q of −132 mb (Stone, IAEA, INDC(NDS)-0833, 2021).", "The isomer shift is against CaSnO₃ or SnO₂, from the density at the nucleus by a straight line that is fitted to the measured shifts of 27 sites. How well it ranks similar crystals hasn't been tested.", "Spin–orbit coupling is left out, which can move the gradients at and beside Sn. In our tests it moved some heavy elements' by next to nothing, and Bi's in Bi₂Se₃ by over half."], "caution": "The crystal's structure or ground state is in some doubt; see the notes after the results.", "structure": {"origin_choice": 2, "cell": {"a": 4.734, "b": 6.048, "c": 4.754}, "sites": [["Rh", "4e", 0.25, 0.4974, 0.207], ["Zr", "2a", 0.25, 0.25, 0.7182], ["Sn", "2b", 0.25, 0.75, 0.7234]], "relaxed_in": "r²SCAN", "starting_structure": "a calculated one from the Open Quantum Materials Database"}, "values": {"sites": {"Sn": {"isomer_shift_mm_per_s": 1.37, "quadrupole_splitting_mm_per_s": -0.03, "Vzz_1e21_V_per_m2": 0.35, "asymmetry": 0.53, "Vzz_axis": "along c"}}}, "ground_state": {"method": "r²SCAN", "program": "dft", "energy_above_hull_meV_per_atom": 34, "magnetic_order": "none"}, "notes_on_the_results": {"notes": ["By Löwdin's projections, Sn's valence shell holds 1.29 s and 2.95 p electrons, of which the p orbital along the axis of Vzz holds 1.00 electrons, and the two across it 0.98 each on average. These counts move charge from anions to cations, so they compare only between sites with like neighbours, and to about 0.03 electron. In our tests an imbalance of under 0.2 electron followed the gradient poorly. In a few test crystals an s electron was worth about +3.6 mm/s of shift, and a p electron −0.4.", "The remaining notes are on the crystal's structure and ground state.", "Another structure of this formula, one from OQMD in space group I4/mmm, lies 30 meV per atom below the crystal."]}, "run_times": {"this_property": ["r²SCAN single point with electric field gradients, 2 runs (8 atoms): 13 s (1,400 k-points) and 24 s (2,880 k-points) on 16 vCPUs (Intel Xeon).", "r²SCAN single point (8 atoms, 640 k-points): 23 s on 4 vCPUs (AMD EPYC).", "Together these used 11 vCPU-minutes."]}}